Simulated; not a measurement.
{"material": "amorphous SiO₂/largely crystalline HfO₂ with an oxide layer of 50% Hg and 50% Mo", "family": "dipole layers between amorphous silica and largely crystalline hafnia", "design": {"dopant": "Mo", "codopant": "Hg", "share": 50}, "added_cations_1e14_per_cm2": {"Hg": 3.63, "Mo": 3.63}, "method": "Learned potentials made this structure. NEP89 quenched the two films, and PET-MAD relaxed them, and then, with every mass set to 25 u, melted the middle of the stack at 5000 K, held it at 3200 K for 4.5 ps, cooled it to 1400 K in 9 ps and then to 100 K, and relaxed it. r²SCAN at 500 eV (PAW, Γ point, dipole correction) then relaxed it for up to 12 steps, towards 0.12 eV/Å. Atoms tagged 0 stayed where the potentials put them, and those tagged 2 moved as one body. The undoped stacks' and crystalline oxides' values were calculated beforehand in the DFT code, with the same PAW files. A threshold shift is the vacuum step of a blank, which is the same stack with a layer of HfO₂, less this stack's.", "check_against_measurements": "This method missed its check: for six elements, differences between mean shifts were 0.32 V off, where 0.25 was allowed and predicting no change gives 0.44. That supports a large change's direction, and not its size. The other quantities are unchecked. No measured shift was compared for Hg. No measured shift was compared for Mo.", "limits": "There is no silicon channel, gate metal or fixed charge, and the layer was put at the interface by hand. The potentials have no explicit long-range electrostatics. PET-MAD's energies favour large dipoles more than r²SCAN's do, so it probably exaggerates differences between layers. The slab's free faces can set its gap. The melt's height is fixed by an assumed volume for each oxide, which the added thickness mostly repeats.", "note": "This is one small glass. Its step scatters from glass to glass by 0.6 to 1.2 V, depending on the layer, so only the mean of many is a prediction. A state's shares are as the DFT code divides it among the atoms, and another division would give other shares.", "zero_of_the_shifts": "The blank only adds HfO₂ to HfO₂, which should shift nothing, yet its vacuum step lies 0.26 ± 0.05 V from that of the stack with no layer, for an unknown cause. So the zero of these shifts is unsure by about that much, and those from the blank were mostly more negative than the measured ones.", "threshold_shift_of_all_cells_V": {"mean": -0.669, "standard_error": 0.073, "cells": 98, "mean_from_the_stack_with_no_layer": -0.416}, "r2SCAN": {"vacuum_step_hafnia_less_silica_eV": -0.967, "slab_gap_eV": 2.296, "highest_filled_state_shares": {"O": 0.93, "Si": 0.0, "Hf": 0.06, "Hg": 0.0, "Mo": 0.0}, "lowest_empty_state_shares": {"O": 0.45, "Si": 0.03, "Hf": 0.0, "Hg": 0.43, "Mo": 0.09}, "threshold_shift_V": -0.403, "largest_force_left_eV_per_angstrom": 1.113, "dopants": {"Hg": {"effective_coordination_number": 2.17, "oxygen_bond_angstrom": 2.058, "share_of_its_oxygens_on_Si": 0.5, "share_of_its_oxygens_on_Hf": 0.25}, "Mo": {"effective_coordination_number": 4.17, "oxygen_bond_angstrom": 1.799, "share_of_its_oxygens_on_Si": 0.17, "share_of_its_oxygens_on_Hf": 0.5}}, "Si_O_Si_bridges": 43, "oxygens_on_one_Si": 10, "O_O_bonds": 0}, "structure_from_the_learned_potentials": {"cell_angstrom": [10.5, 10.5, 30.0], "elements": "O O Si O O O O Si Si O O Si O O O Si O O Si Si Si O O Si O O O Si O O Si Si O O O O O Si Si O O O Si Si O O Si O O Si O O O O O O O O O Si O Si Si O O O O Si Si O O Si Hf O O O Hf Hf O O O Hf O Hf O Hf Hf O O Hf Hf O O O O Hf O O O O Hf Hf O Hf Hf O O O O O O O O O Hf Hf Hf Hf O O O O O Hf O O Hf O O O O Hf O O O Hf Hf O O O Hf O O O O O O O Hg O Hg O Mo Mo O O O Hg Mo Mo O O Hg O O O O O", "tags": "100010111010110001101101111100110011101101010001000101011110010100001000112212121111212222222122211212122112112211121222122111111112122211221221111111111111111111111111", "positions_angstrom": [[0.219, 2.061, 20.932], [0.514, 7.755, 8.123], [7.578, 5.099, 6.161], [5.448, 2.96, 7.515], [10.217, 9.926, 10.723], [6.96, 9.418, 5.944], [9.218, 7.796, 11.835], [1.492, 3.449, 17.85], [3.448, 0.035, 9.599], [1.35, 4.02, 5.577], [1.589, 9.655, 13.396], [0.034, 3.964, 6.561], [1.11, 1.726, 10.253], [3.851, 8.395, 12.934], [3.249, 5.728, 5.807], [6.077, 6.374, 8.415], [7.47, 6.648, 5.587], [9.703, 6.264, 9.703], [10.189, 0.975, 10.185], [3.808, 7.034, 6.571], [4.158, 4.112, 11.487], [5.537, 4.787, 12.043], [5.039, 7.69, 5.742], [7.899, 1.246, 11.957], [0.339, 5.665, 11.913], [7.613, 9.26, 10.22], [6.636, 1.064, 10.912], [6.499, 6.006, 11.552], [6.71, 7.757, 7.848], [0.316, 5.029, 7.753], [6.462, 10.342, 9.796], [2.542, 9.052, 12.221], [4.504, 6.445, 7.945], [2.979, 3.756, 7.648], [1.242, 4.784, 16.915], [2.879, 10.273, 11.16], [8.058, 5.526, 11.692], [4.164, 3.02, 8.472], [9.44, 6.284, 11.295], [8.382, 10.28, 12.488], [4.05, 3.232, 5.324], [1.839, 5.966, 9.683], [5.555, 2.891, 5.909], [8.853, 9.256, 11.31], [9.461, 0.794, 8.755], [3.743, 1.508, 8.881], [9.966, 0.881, 7.226], [4.919, 9.822, 9.824], [0.534, 10.145, 6.913], [2.902, 4.169, 6.057], [2.411, 9.718, 8.652], [6.167, 6.283, 10.001], [6.595, 4.036, 5.397], [5.715, 7.797, 14.819], [0.008, 2.388, 6.949], [9.147, 1.849, 11.108], [6.232, 7.396, 12.358], [2.966, 5.189, 11.838], [1.891, 7.745, 11.528], [0.559, 6.25, 8.764], [9.084, 4.483, 5.995], [5.415, 8.45, 13.307], [1.488, 8.949, 7.567], [4.361, 3.813, 9.897], [8.576, 0.774, 6.415], [6.12, 1.372, 5.734], [6.996, 5.216, 7.696], [7.029, 0.372, 6.67], [1.795, 6.151, 11.298], [2.605, 8.134, 6.681], [6.599, 0.377, 8.294], [6.583, 7.89, 6.224], [3.491, 0.909, 16.994], [3.319, 9.074, 20.933], [6.532, 5.552, 24.668], [1.613, 0.304, 22.862], [3.84, 3.816, 20.501], [2.724, 9.051, 23.144], [6.628, 3.32, 15.38], [9.39, 3.803, 22.663], [6.005, 3.868, 18.203], [9.667, 3.697, 20.547], [4.516, 5.02, 16.262], [6.907, 2.1, 19.166], [4.09, 2.054, 24.632], [1.893, 9.142, 19.266], [0.138, 0.301, 24.249], [4.143, 0.305, 22.668], [9.339, 2.054, 24.623], [2.727, 2.054, 23.152], [7.974, 5.552, 23.14], [9.337, 5.557, 24.619], [6.534, 9.047, 24.668], [2.992, 2.05, 21.096], [1.281, 2.052, 24.676], [5.389, 0.299, 24.253], [4.141, 3.801, 22.668], [8.528, 7.142, 18.874], [8.39, 9.091, 20.866], [6.86, 3.8, 22.861], [4.254, 7.114, 20.547], [5.388, 7.299, 24.246], [3.942, 2.498, 15.733], [5.388, 3.8, 24.254], [7.976, 2.051, 23.146], [8.125, 5.629, 21.017], [3.301, 7.572, 18.854], [1.611, 3.802, 22.862], [5.306, 5.306, 20.265], [6.109, 0.06, 19.729], [9.388, 7.301, 22.657], [6.86, 0.301, 22.858], [7.048, 9.061, 17.12], [0.154, 5.417, 20.394], [10.196, 1.183, 17.438], [0.136, 3.802, 24.251], [7.292, 9.08, 19.2], [2.724, 5.554, 23.146], [1.28, 5.555, 24.67], [9.392, 0.306, 22.661], [2.311, 9.596, 17.155], [4.138, 7.3, 22.662], [6.533, 2.048, 24.672], [4.332, 0.575, 20.609], [3.312, 0.326, 18.965], [5.396, 1.611, 17.543], [9.804, 0.385, 20.598], [8.122, 1.947, 20.953], [8.162, 3.815, 19.151], [2.952, 5.593, 21.053], [5.374, 2.404, 20.409], [0.135, 7.302, 24.243], [0.154, 10.323, 15.89], [1.607, 7.302, 22.851], [4.09, 9.05, 24.618], [7.974, 9.051, 23.138], [7.054, 5.56, 19.29], [6.061, 7.645, 19.728], [6.858, 7.301, 22.851], [1.282, 9.049, 24.668], [9.897, 7.26, 20.496], [9.34, 9.053, 24.614], [4.089, 5.555, 24.624], [0.047, 3.034, 18.489], [3.678, 2.787, 12.334], [5.86, 9.992, 13.336], [1.688, 2.005, 17.024], [6.753, 6.25, 17.182], [4.705, 1.13, 13.005], [0.598, 7.668, 18.824], [3.031, 6.229, 17.276], [8.812, 4.648, 14.74], [8.734, 2.981, 14.56], [5.302, 3.442, 16.49], [3.28, 10.479, 15.163], [10.321, 2.588, 13.85], [8.878, 2.153, 16.158], [10.168, 6.169, 17.478], [7.041, 7.598, 16.096], [1.679, 9.476, 15.35], [2.817, 3.694, 18.746], [1.653, 7.758, 15.436], [1.223, 2.382, 12.261], [8.615, 7.422, 15.472], [0.496, 9.084, 20.873], [8.546, 0.654, 18.688], [7.586, 2.253, 13.182], [0.521, 0.142, 18.892]]}, "structure_after_r2SCAN": {"cell_angstrom": [10.5, 10.5, 30.0], "elements": "O O Si O O O O Si Si O O Si O O O Si O O Si Si Si O O Si O O O Si O O Si Si O O O O O Si Si O O O Si Si O O Si O O Si O O O O O O O O O Si O Si Si O O O O Si Si O O Si Hf O O O Hf Hf O O O Hf O Hf O Hf Hf O O Hf Hf O O O O Hf O O O O Hf Hf O Hf Hf O O O O O O O O O Hf Hf Hf Hf O O O O O Hf O O Hf O O O O Hf O O O Hf Hf O O O Hf O O O O O O O Hg O Hg O Mo Mo O O O Hg Mo Mo O O Hg O O O O O", "tags": "100010111010110001101101111100110011101101010001000101011110010100001000112212121111212222222122211212122112112211121222122111111112122211221221111111111111111111111111", "positions_angstrom": [[0.261, 2.317, 20.783], [0.514, 7.755, 8.123], [7.578, 5.099, 6.161], [5.448, 2.96, 7.515], [10.234, 9.951, 10.712], [6.96, 9.418, 5.944], [9.235, 7.825, 11.835], [1.66, 3.616, 17.632], [3.461, 0.037, 9.577], [1.35, 4.02, 5.577], [1.567, 9.79, 13.286], [0.034, 3.964, 6.561], [1.119, 1.75, 10.19], [3.821, 8.461, 12.886], [3.249, 5.728, 5.807], [6.077, 6.374, 8.415], [7.47, 6.648, 5.587], [9.708, 6.28, 9.702], [10.205, 1.0, 10.171], [3.808, 7.034, 6.571], [4.178, 4.162, 11.464], [5.558, 4.81, 12.021], [5.039, 7.69, 5.742], [7.911, 1.275, 11.922], [0.353, 5.691, 11.896], [7.619, 9.266, 10.232], [6.647, 1.084, 10.882], [6.508, 6.039, 11.546], [6.71, 7.757, 7.848], [0.316, 5.029, 7.753], [6.47, 10.344, 9.798], [2.517, 9.108, 12.163], [4.504, 6.445, 7.945], [2.979, 3.756, 7.648], [1.472, 4.809, 16.552], [2.883, 10.321, 11.118], [8.062, 5.559, 11.662], [4.164, 3.02, 8.472], [9.451, 6.315, 11.296], [8.411, 10.322, 12.472], [4.05, 3.232, 5.324], [1.852, 5.99, 9.668], [5.555, 2.891, 5.909], [8.873, 9.284, 11.308], [9.461, 0.794, 8.755], [3.743, 1.508, 8.881], [9.966, 0.881, 7.226], [4.928, 9.814, 9.808], [0.534, 10.145, 6.913], [2.902, 4.169, 6.057], [2.411, 9.718, 8.652], [6.152, 6.327, 10.002], [6.595, 4.036, 5.397], [5.61, 7.975, 14.834], [0.008, 2.388, 6.949], [9.154, 1.878, 11.071], [6.208, 7.395, 12.392], [2.995, 5.245, 11.801], [1.869, 7.782, 11.503], [0.559, 6.25, 8.764], [9.084, 4.483, 5.995], [5.381, 8.502, 13.268], [1.488, 8.949, 7.567], [4.372, 3.834, 9.879], [8.576, 0.774, 6.415], [6.12, 1.372, 5.734], [6.996, 5.216, 7.696], [7.029, 0.372, 6.67], [1.8, 6.186, 11.281], [2.605, 8.134, 6.681], [6.599, 0.377, 8.294], [6.583, 7.89, 6.224], [3.57, 1.024, 16.797], [3.311, 9.308, 20.778], [6.581, 5.805, 24.52], [1.662, 0.557, 22.714], [3.893, 4.051, 20.351], [2.773, 9.304, 22.996], [6.75, 3.502, 15.189], [9.439, 4.055, 22.515], [6.109, 4.048, 17.944], [9.739, 3.962, 20.397], [4.566, 5.124, 15.954], [6.975, 2.321, 19.027], [4.139, 2.307, 24.484], [1.909, 9.401, 19.105], [0.187, 0.553, 24.101], [4.192, 0.557, 22.52], [9.388, 2.306, 24.475], [2.776, 2.306, 23.005], [8.023, 5.804, 22.992], [9.386, 5.809, 24.471], [6.583, 9.3, 24.52], [3.046, 2.284, 20.931], [1.33, 2.305, 24.528], [5.438, 0.551, 24.105], [4.19, 4.054, 22.521], [8.403, 7.474, 18.865], [8.395, 9.387, 20.768], [6.908, 4.052, 22.713], [4.248, 7.368, 20.425], [5.436, 7.552, 24.098], [4.132, 2.53, 15.46], [5.437, 4.053, 24.106], [8.025, 2.304, 22.998], [8.167, 5.859, 20.882], [3.214, 7.706, 18.706], [1.659, 4.055, 22.714], [5.312, 5.575, 19.979], [6.183, 0.356, 19.612], [9.437, 7.553, 22.509], [6.909, 0.553, 22.71], [7.078, 9.329, 16.995], [0.184, 5.714, 20.208], [10.253, 1.462, 17.331], [0.184, 4.054, 24.103], [7.313, 9.289, 19.087], [2.773, 5.806, 22.998], [1.329, 5.807, 24.522], [9.441, 0.558, 22.513], [2.351, 9.74, 16.994], [4.187, 7.552, 22.514], [6.582, 2.301, 24.524], [4.389, 0.814, 20.454], [3.404, 0.486, 18.79], [5.474, 1.794, 17.362], [9.84, 0.639, 20.455], [8.178, 2.203, 20.813], [8.228, 4.053, 19.012], [2.992, 5.812, 20.915], [5.416, 2.666, 20.224], [0.184, 7.554, 24.095], [0.156, 10.59, 15.791], [1.656, 7.555, 22.703], [4.139, 9.302, 24.47], [8.023, 9.303, 22.99], [7.143, 5.789, 19.117], [5.947, 8.018, 19.614], [6.907, 7.554, 22.703], [1.331, 9.301, 24.52], [9.831, 7.511, 20.34], [9.388, 9.305, 24.466], [4.138, 5.807, 24.476], [0.208, 3.283, 18.321], [3.73, 2.841, 12.311], [5.883, 10.024, 13.208], [1.84, 2.15, 16.866], [6.736, 6.502, 17.091], [4.694, 1.16, 13.014], [0.424, 8.043, 18.556], [3.772, 6.414, 17.282], [8.912, 4.79, 14.342], [8.794, 3.113, 14.395], [5.413, 3.541, 16.271], [3.275, 10.59, 14.995], [10.339, 2.58, 13.704], [8.963, 2.452, 16.066], [11.171, 6.41, 17.395], [7.059, 7.85, 15.993], [1.603, 9.651, 15.224], [2.955, 3.912, 18.561], [1.414, 7.954, 15.292], [1.332, 2.389, 12.203], [8.562, 7.672, 15.257], [0.504, 9.294, 20.678], [8.634, 0.909, 18.56], [7.589, 2.295, 13.126], [0.626, 0.444, 18.78]]}, "run_times": ["melt and quench of 2 cells with the learned potential PET-MAD, 64 runs (168 atoms): 3,523 to 6,731 s each on 4 vCPUs (AMD EPYC, Intel Xeon).", "r²SCAN relaxation, 121 runs (168 atoms): 166 to 1,417 s each on 16 vCPUs (AMD EPYC, Intel Xeon).", "HSE06 single point, 3 runs (168 atoms): 482 to 1,076 s each on 16 vCPUs (AMD EPYC, Intel Xeon)."]}